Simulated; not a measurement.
{"formula": "Ba6RhAg", "space_group": "R-3", "property": "Bader charges", "method": {"name": "r²SCAN, with Bader's analysis of the density", "program": "our DFT code", "known_error": "In our tests on over 100 crystals, our DFT code's and VASP's mean charges of an element differed by 0.01 e in the median, and by about 0.3 e at most, in perchlorates, where our DFT code's match a calculation with all the electrons."}, "notes": ["A Bader charge is not an oxidation state: in a salt it's usually smaller, and in an alloy it also counts how the atoms share the space.", "Our own script averages the atoms' charges, and gives any maximum of the density on a bond between two like atoms of a non-metal or metalloid to those atoms.", "The remaining notes are on the crystal's structure and ground state.", "r²SCAN can give a metal moments that are too large, or that the real one lacks, and can choose the wrong order."], "caution": "Some of these results are doubtful; see the notes after them.", "structure": {"cell": {"a": 7.932, "c": 22.861}, "sites": [["Ba", "18f", 0.0009, 0.3149, 0.9213], ["Rh", "3a", 0, 0, 0], ["Ag", "3b", 0, 0, 0.5]], "relaxed_in": "r²SCAN", "starting_structure": "a calculated one from the Alexandria database"}, "values": {"mean_charges_e": null}, "ground_state": {"method": "r²SCAN", "program": "our DFT code", "energy_above_hull_meV_per_atom": 23, "magnetic_order": "ferromagnetic", "kind_of_order_is_decided_in_this_method": false}, "notes_on_the_results": {"notes": ["A run for this analysis departs from the ground state's: a moment differs by 0.59 μB. So one of the two isn't converged, or they are in different states. For that reason its figures, which follow, don't count as the crystal's values.", "Bader charges, in e, as each element's mean: Ba +0.62, Rh −2.15 and Ag −1.59.", "The atoms' regions have mean volumes, in Å³, of: Ba 51.8, Rh 49.0 and Ag 55.2.", "The remaining notes are on the crystal's structure and ground state.", "The magnetic order is undecided, since no order with opposed spins was tried."]}, "run_times": {"this_property": ["Our DFT code, r²SCAN single point with Bader charges, 2 runs (8 atoms, 245 k-points, spin-polarised): 62 to 80 s each on 16 vCPUs (AMD EPYC)."]}}